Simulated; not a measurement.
{"material": "amorphous SiO₂/largely crystalline HfO₂ with an oxide layer of 75% P and 25% Al", "family": "dipole layers between amorphous silica and largely crystalline hafnia", "design": {"dopant": "P", "codopant": "Al", "share": 25}, "added_cations_1e14_per_cm2": {"Al": 1.81, "P": 5.44}, "method": "Learned potentials made this structure. NEP89 quenched the two films, and PET-MAD relaxed them, and then, with every mass set to 25 u, melted the middle of the stack at 5000 K, held it at 3200 K for 4.5 ps, cooled it to 1400 K in 9 ps and then to 100 K, and relaxed it. r²SCAN at 500 eV (PAW, Γ point, dipole correction) then relaxed it for up to 12 steps, towards 0.12 eV/Å. Atoms tagged 0 stayed where the potentials put them, and those tagged 2 moved as one body. The undoped stacks' and crystalline oxides' values were calculated beforehand in the DFT code, with the same PAW files. A threshold shift is the vacuum step of a blank, which is the same stack with a layer of HfO₂, less this stack's. In trials with P alone, no chain of bonds joined the silica to the hafnia in 3 of 16 cells. The shift of such a cell is that of two separate faces with the oxide between them, and not of a bonded gate stack.", "check_against_measurements": "This method missed its check: for six elements, differences between mean shifts were 0.32 V off, where 0.25 was allowed and predicting no change gives 0.44. That supports a large change's direction, and not its size. The other quantities are unchecked. Measured with Al alone, in other stacks: +40 mV for each 10¹⁴/cm² (Suarez-Segovia et al., IEEE Electron Device Letters), and +0.12 V for 0.56 nm of its oxide (Zheng et al., IEEE Transactions on Electron Devices, 2022). No measured shift was compared for P.", "limits": "There is no silicon channel, gate metal or fixed charge, and the layer was put at the interface by hand. The potentials have no explicit long-range electrostatics. PET-MAD's energies favour large dipoles more than r²SCAN's do, so it probably exaggerates differences between layers. The slab's free faces can set its gap. The melt's height is fixed by an assumed volume for each oxide, which the added thickness mostly repeats.", "note": "This is one small glass. Its step scatters from glass to glass by 0.6 to 1.2 V, depending on the layer, so only the mean of many is a prediction. A state's shares are as the DFT code divides it among the atoms, and another division would give other shares.", "zero_of_the_shifts": "The blank only adds HfO₂ to HfO₂, which should shift nothing, yet its vacuum step lies 0.26 ± 0.05 V from that of the stack with no layer, for an unknown cause. So the zero of these shifts is unsure by about that much, and those from the blank were mostly more negative than the measured ones.", "threshold_shift_of_all_cells_V": {"mean": -0.291, "standard_error": 0.093, "cells": 126, "mean_from_the_stack_with_no_layer": -0.027}, "r2SCAN": {"vacuum_step_hafnia_less_silica_eV": -0.814, "slab_gap_eV": 4.204, "highest_filled_state_shares": {"Si": 0.0, "O": 0.94, "Hf": 0.06, "P": 0.0, "Al": 0.0}, "lowest_empty_state_shares": {"Si": 0.0, "O": 0.4, "Hf": 0.6, "P": 0.0, "Al": 0.0}, "threshold_shift_V": -0.559, "largest_force_left_eV_per_angstrom": 0.055, "dopants": {"Al": {"effective_coordination_number": 3.9, "oxygen_bond_angstrom": 1.76, "share_of_its_oxygens_on_Si": 0.5, "share_of_its_oxygens_on_Hf": 0.17}, "P": {"effective_coordination_number": 3.89, "oxygen_bond_angstrom": 1.536, "share_of_its_oxygens_on_Si": 0.09, "share_of_its_oxygens_on_Hf": 0.68}}, "Si_O_Si_bridges": 45, "oxygens_on_one_Si": 6, "O_O_bonds": 0}, "structure_from_the_learned_potentials": {"cell_angstrom": [10.5, 10.5, 30.0], "elements": "Si Si Si O Si O Si O O O O Si Si Si Si O O Si O Si Si O O Si O Si O O Si O O Si O Si O Si Si O Si Si Si O O O O O O O O Si O O O O Si O O O O O O O O O O O O O O O O O O Hf Hf O O O O O O O O O Hf O O O O O O O O Hf O O O Hf O Hf O O Hf O Hf Hf Hf O O O Hf O O Hf Hf O O Hf O O Hf Hf O O O Hf Hf O O Hf Hf O Hf O O O O Hf Hf O O Hf O O O O P O P O O O O P O P O O O O O O O O Al P O P Al O", "tags": "10111100011101110101110110100110100001000111000001010100100100000101011121111211211122212221211122121122112222222211222211212111121121211212122111111111111111111111111111", "positions_angstrom": [[1.982, 8.51, 13.383], [4.583, 10.281, 6.312], [5.545, 5.981, 11.192], [0.781, 0.247, 11.251], [9.813, 8.566, 12.277], [8.144, 3.694, 10.336], [7.96, 3.932, 8.698], [3.571, 0.845, 5.555], [2.392, 4.998, 7.817], [2.449, 3.307, 12.861], [5.739, 6.869, 9.854], [8.393, 6.098, 11.985], [2.43, 1.911, 6.071], [3.634, 2.202, 13.042], [4.573, 3.254, 10.496], [3.091, 0.622, 10.086], [4.439, 0.126, 7.915], [2.623, 6.304, 11.624], [9.932, 1.533, 7.571], [1.796, 3.682, 11.405], [10.224, 1.45, 11.027], [4.186, 6.085, 12.051], [4.771, 2.489, 9.093], [2.38, 0.084, 11.442], [5.611, 4.442, 10.701], [3.667, 1.329, 8.717], [2.868, 6.729, 10.057], [2.744, 3.464, 5.643], [8.448, 7.494, 6.869], [9.266, 7.149, 12.81], [2.831, 0.846, 12.782], [3.612, 7.319, 6.6], [2.057, 6.973, 12.991], [7.721, 10.218, 6.131], [0.664, 5.128, 5.951], [2.115, 6.365, 8.648], [6.062, 6.389, 8.338], [9.314, 1.869, 12.26], [2.249, 4.91, 6.192], [8.604, 1.15, 8.424], [9.87, 1.815, 5.967], [3.039, 3.728, 10.368], [10.199, 8.364, 10.703], [8.767, 6.273, 10.403], [9.361, 3.34, 5.63], [0.924, 1.578, 5.502], [7.606, 2.42, 8.24], [9.434, 7.773, 8.147], [8.337, 8.736, 5.829], [9.861, 7.192, 9.594], [4.711, 6.505, 7.478], [4.727, 2.351, 11.828], [7.852, 10.403, 7.744], [8.529, 9.59, 12.467], [9.651, 4.77, 6.373], [9.295, 4.494, 7.946], [0.596, 6.278, 9.171], [6.132, 10.405, 5.786], [3.072, 6.178, 5.543], [1.397, 5.216, 11.544], [4.128, 8.732, 6.013], [7.008, 7.414, 7.563], [8.808, 6.131, 6.039], [6.715, 4.896, 8.328], [2.352, 7.602, 7.609], [0.451, 9.039, 13.318], [8.712, 0.802, 5.388], [2.708, 9.091, 12.007], [2.51, 1.845, 7.699], [9.181, 0.915, 9.899], [6.798, 6.303, 12.157], [0.668, 2.76, 10.734], [8.664, 1.731, 24.539], [3.478, 0.044, 20.498], [6.374, 1.365, 18.292], [4.616, 8.76, 20.923], [2.825, 4.191, 18.463], [8.634, 3.482, 22.585], [9.146, 3.653, 18.391], [8.341, 1.578, 17.262], [0.979, 8.717, 24.612], [9.952, 7.014, 18.638], [7.51, 5.014, 20.421], [9.904, 5.203, 20.951], [4.788, 5.22, 23.069], [8.667, 8.724, 24.548], [8.631, 10.471, 22.593], [9.449, 8.731, 20.888], [5.908, 3.473, 22.772], [3.418, 1.724, 24.551], [8.636, 6.982, 22.583], [2.173, 8.948, 20.154], [0.664, 6.976, 22.783], [3.164, 3.582, 20.496], [2.198, 5.336, 20.68], [9.954, 6.282, 16.185], [3.419, 8.715, 24.539], [7.378, 6.973, 24.165], [9.852, 1.784, 20.99], [10.044, 5.228, 23.07], [7.232, 2.862, 13.564], [3.022, 2.13, 16.999], [7.372, 3.477, 24.165], [3.384, 6.953, 22.591], [8.844, 6.86, 20.365], [1.28, 1.09, 18.034], [10.044, 8.723, 23.082], [3.378, 10.476, 22.594], [3.379, 3.464, 22.585], [3.417, 5.211, 24.545], [10.044, 1.725, 23.077], [0.977, 1.726, 24.607], [0.974, 5.226, 24.603], [7.375, 10.475, 24.173], [5.476, 8.629, 18.663], [10.275, 0.223, 18.899], [0.656, 3.475, 22.786], [2.128, 10.471, 24.182], [6.228, 8.721, 24.597], [0.657, 10.473, 22.799], [8.821, 3.474, 20.437], [5.917, 5.617, 19.48], [6.223, 5.224, 24.594], [4.884, 2.941, 18.562], [8.664, 5.232, 24.536], [2.98, 7.188, 20.54], [6.269, 1.465, 14.748], [4.358, 6.919, 19.081], [2.243, 1.635, 19.718], [2.127, 6.967, 24.176], [7.773, 9.47, 16.567], [0.205, 2.371, 16.952], [4.787, 1.725, 23.075], [7.387, 10.009, 18.747], [6.225, 1.73, 24.598], [7.498, 1.881, 19.898], [4.82, 0.079, 18.919], [4.795, 8.719, 23.072], [8.878, 0.111, 20.23], [5.903, 10.474, 22.788], [4.399, 1.812, 21.05], [2.128, 3.471, 24.174], [5.91, 6.97, 22.774], [4.724, 4.9, 20.888], [6.53, 8.114, 17.111], [6.333, 2.874, 16.405], [2.41, 8.757, 16.517], [8.68, 4.703, 12.839], [5.932, 4.36, 16.375], [1.399, 7.667, 17.065], [3.752, 8.58, 17.14], [6.169, 0.351, 16.452], [4.343, 4.295, 16.448], [3.699, 3.316, 17.597], [6.496, 4.997, 15.12], [7.651, 9.789, 13.743], [8.894, 3.61, 15.83], [8.23, 0.334, 14.753], [9.614, 8.724, 16.858], [4.446, 2.117, 14.403], [7.522, 8.554, 14.614], [6.317, 10.436, 13.326], [6.91, 7.37, 19.709], [1.798, 10.121, 16.803], [7.988, 4.209, 14.473], [10.258, 7.343, 17.148], [6.425, 5.072, 17.609], [9.244, 2.815, 17.104], [8.175, 3.129, 12.001], [2.509, 8.673, 14.932]]}, "structure_after_r2SCAN": {"cell_angstrom": [10.5, 10.5, 30.0], "elements": "Si Si Si O Si O Si O O O O Si Si Si Si O O Si O Si Si O O Si O Si O O Si O O Si O Si O Si Si O Si Si Si O O O O O O O O Si O O O O Si O O O O O O O O O O O O O O O O O O Hf Hf O O O O O O O O O Hf O O O O O O O O Hf O O O Hf O Hf O O Hf O Hf Hf Hf O O O Hf O O Hf Hf O O Hf O O Hf Hf O O O Hf Hf O O Hf Hf O Hf O O O O Hf Hf O O Hf O O O O P O P O O O O P O P O O O O O O O O Al P O P Al O", "tags": "10111100011101110101110110100110100001000111000001010100100100000101011121111211211122212221211122121122112222222211222211212111121121211212122111111111111111111111111111", "positions_angstrom": [[2.015, 8.568, 13.288], [4.583, 10.281, 6.312], [5.533, 5.978, 11.185], [0.772, 0.321, 11.241], [9.85, 8.74, 12.199], [8.197, 3.769, 10.294], [7.96, 3.932, 8.698], [3.571, 0.845, 5.555], [2.392, 4.998, 7.817], [2.33, 3.242, 12.742], [5.708, 6.861, 9.844], [8.375, 6.294, 11.91], [2.43, 1.911, 6.071], [3.55, 2.203, 12.982], [4.573, 3.283, 10.476], [3.071, 0.661, 10.071], [4.439, 0.126, 7.915], [2.614, 6.313, 11.615], [9.932, 1.533, 7.571], [1.772, 3.722, 11.288], [10.246, 1.54, 10.965], [4.171, 6.06, 12.041], [4.771, 2.489, 9.093], [2.366, 0.1, 11.406], [5.65, 4.432, 10.726], [3.667, 1.329, 8.717], [2.862, 6.746, 10.05], [2.744, 3.464, 5.643], [8.448, 7.494, 6.869], [9.154, 7.399, 12.739], [2.847, 0.781, 12.785], [3.612, 7.319, 6.6], [2.071, 7.013, 12.975], [7.721, 10.218, 6.131], [0.664, 5.128, 5.951], [2.115, 6.365, 8.648], [6.062, 6.389, 8.338], [9.429, 2.069, 12.221], [2.249, 4.91, 6.192], [8.604, 1.15, 8.424], [9.87, 1.815, 5.967], [3.071, 3.848, 10.327], [10.289, 8.424, 10.654], [8.733, 6.404, 10.34], [9.361, 3.34, 5.63], [0.924, 1.578, 5.502], [7.606, 2.42, 8.24], [9.434, 7.773, 8.147], [8.337, 8.736, 5.829], [9.902, 7.244, 9.578], [4.711, 6.505, 7.478], [4.65, 2.345, 11.78], [7.852, 10.403, 7.744], [8.66, 9.878, 12.316], [9.651, 4.77, 6.373], [9.295, 4.494, 7.946], [0.594, 6.276, 9.162], [6.132, 10.405, 5.786], [3.072, 6.178, 5.543], [1.368, 5.246, 11.522], [4.128, 8.732, 6.013], [7.008, 7.414, 7.563], [8.808, 6.131, 6.039], [6.715, 4.896, 8.328], [2.352, 7.602, 7.609], [0.494, 9.113, 13.268], [8.712, 0.802, 5.388], [2.689, 9.082, 11.864], [2.51, 1.845, 7.699], [9.164, 0.944, 9.907], [6.779, 6.373, 12.128], [0.702, 2.799, 10.524], [8.773, 2.345, 24.179], [3.543, 0.655, 20.155], [6.434, 1.956, 18.028], [4.717, 9.368, 20.562], [2.776, 4.762, 18.095], [8.743, 4.096, 22.225], [9.362, 4.165, 18.081], [8.378, 2.14, 16.971], [1.088, 9.331, 24.253], [10.028, 7.512, 18.325], [7.646, 5.597, 20.011], [10.018, 5.804, 20.611], [4.897, 5.833, 22.709], [8.776, 9.337, 24.189], [8.74, 11.084, 22.233], [9.573, 9.333, 20.535], [6.017, 4.086, 22.413], [3.527, 2.337, 24.191], [8.746, 7.595, 22.224], [2.266, 9.548, 19.786], [0.773, 7.589, 22.424], [3.293, 4.178, 20.123], [2.333, 5.932, 20.339], [10.279, 6.791, 15.87], [3.528, 9.328, 24.179], [7.487, 7.586, 23.806], [9.976, 2.376, 20.632], [10.153, 5.841, 22.71], [7.238, 3.185, 13.398], [3.024, 2.694, 16.633], [7.481, 4.091, 23.805], [3.494, 7.566, 22.231], [8.931, 7.452, 20.048], [1.376, 1.583, 17.64], [10.153, 9.336, 22.722], [3.487, 11.09, 22.234], [3.488, 4.077, 22.226], [3.526, 5.824, 24.185], [10.153, 2.338, 22.718], [1.086, 2.339, 24.248], [1.083, 5.839, 24.243], [7.484, 11.088, 23.813], [5.577, 9.229, 18.405], [10.336, 0.794, 18.513], [0.765, 4.088, 22.427], [2.238, 11.084, 23.823], [6.337, 9.334, 24.237], [0.766, 11.086, 22.439], [8.96, 4.07, 20.094], [6.036, 6.221, 19.126], [6.332, 5.837, 24.235], [4.837, 3.518, 18.248], [8.773, 5.845, 24.176], [3.073, 7.782, 20.188], [6.27, 1.781, 14.539], [4.47, 7.497, 18.762], [2.319, 2.166, 19.322], [2.236, 7.58, 23.816], [7.932, 9.957, 16.389], [0.265, 2.811, 16.539], [4.896, 2.338, 22.715], [7.488, 10.596, 18.493], [6.334, 2.344, 24.238], [7.582, 2.506, 19.578], [4.913, 0.681, 18.617], [4.904, 9.332, 22.713], [8.992, 0.702, 19.904], [6.012, 11.087, 22.429], [4.483, 2.421, 20.689], [2.237, 4.085, 23.814], [6.019, 7.583, 22.414], [4.863, 5.474, 20.517], [6.699, 8.604, 16.927], [6.307, 3.336, 16.105], [2.556, 9.225, 16.292], [8.801, 4.921, 12.702], [5.929, 4.831, 16.065], [1.582, 8.194, 16.979], [3.914, 9.166, 16.895], [6.27, 0.786, 16.255], [4.348, 4.83, 16.109], [3.665, 3.882, 17.259], [6.487, 5.432, 14.791], [7.756, 10.144, 13.566], [8.944, 4.169, 15.591], [8.319, 0.723, 14.544], [9.792, 9.209, 16.549], [4.39, 2.255, 14.322], [7.607, 8.939, 14.461], [6.436, 10.776, 13.092], [7.002, 7.964, 19.461], [1.919, 10.603, 16.404], [7.96, 4.574, 14.259], [10.445, 7.841, 16.873], [6.466, 5.545, 17.275], [9.345, 3.32, 16.803], [8.298, 3.318, 11.944], [2.656, 8.888, 14.751]]}, "run_times": ["melt and quench of 2 cells with the learned potential PET-MAD, 64 runs (170 atoms): 2,314 to 6,516 s each on 4 vCPUs (AMD EPYC, Intel Xeon).", "r²SCAN relaxation, 128 runs (170 atoms): 113 to 1,440 s each on 16 vCPUs (AMD EPYC, Intel Xeon).", "HSE06 single point, 3 runs (170 atoms): 576 to 967 s each on 16 vCPUs (AMD EPYC, Intel Xeon)."]}